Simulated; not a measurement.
{"formula": "La3FeAl3Si2", "space_group": "P-62m", "property": "relaxed structure and formation energy", "method": {"name": "r²SCAN", "program": "dft", "known_error": "On magnetic metals in our tests, it missed measured formation enthalpies by 0.08 eV per atom and volumes by 2% on average. Its competing phases and elements may have used any of our builds. Put on one zero, their energies agreed within 0.13 meV per atom in nine of ten, but about one magnetic run in fifty ended in another state."}, "notes": ["A learned potential took the relaxation's first steps, and DFT finished it. No distortion of lower symmetry was looked for, except any that an order of spins or orbitals brings, so the crystal may be unstable against one.", "The hull is built from a list of measured and predicted phases of these elements, in the same method. Most of those were relaxed by a learned potential and then loosely by DFT, which in a few left the potential's cell as it was.", "In our tests the cohesive energies of 22 transition metals missed by 0.4 eV per atom on average, and a compound carries its elements' errors in proportion.", "The states at the Fermi level are averaged over about 0.1 eV.", "Our list of phases has no other structure of this formula, so none was compared.", "r²SCAN puts the magnetic metals Cr, Fe and Co too low in energy beside many of their compounds, so one that has been made can seem unstable, most of all where that element is among its competing phases. In our tests, the formation energies of CoSb, Co₂P, Zr₂Co, HfCo₂, FeGe, FeSi and Cr₃Si lay about 0.1 to 0.2 eV per atom above measured ones, but those of Pt's alloys with Cr or Fe (CrPt₃, FePt, FePt₃ and Fe₃Pt) lay about as far below.", "r²SCAN can give a metal moments that are too large, or that the real one lacks, and can choose the wrong order."], "caution": "Some of these results are doubtful; see the notes after them.", "structure": {"cell": {"a": 7.217, "c": 4.399}, "sites": [["La", "3f", 0.4075, 0, 0], ["Fe", "1a", 0, 0, 0], ["Al", "3g", 0.7767, 0, 0.5], ["Si", "2d", "1/3", "2/3", 0.5]], "relaxed_in": "r²SCAN", "before_relaxation": {"source": "a calculated one from the Alexandria database", "space_group": "P-62m", "cell": {"a": 7.136, "c": 4.401}, "sites": [["La", "3f", 0.3999, 0, 0], ["Fe", "1a", 0, 0, 0], ["Al", "3g", 0.7762, 0, 0.5], ["Si", "2d", "1/3", "2/3", 0.5]]}}, "values": {"formation_energy_eV_per_atom": -0.539, "energy_above_hull_meV_per_atom": 88, "cohesive_energy_eV_per_atom": 4.6, "band_gap_eV": 0.0, "states_at_fermi_level_per_eV_per_atom": 0.32, "unenhanced_sommerfeld_coefficient_mJ_per_K2_per_mol_of_atoms": 0.76, "density_g_per_cm3": 5.1, "volume_Å3_per_atom": 22.05, "magnetic_order": "antiferromagnetic", "kind_of_order_is_decided_in_this_method": true, "net_moment_μB_per_formula_unit": 0.0, "dimensions_of_bonding": 3, "is_polar": false, "nearest_neighbours_Å": {"Fe–Al": 2.73, "Al–Si": 2.89, "La–Fe": 2.94}, "neighbours": {"La": "1 Fe at 2.94 Å, 4 Si at 3.10 Å, 6 Al (4 at 3.37 and 2 at 3.45 Å) and 4 La at 3.79 Å", "Fe": "6 Al at 2.73 Å and 3 La at 2.94 Å", "Al": "2 Fe at 2.73 Å, 2 Al at 2.79 Å, 2 Si at 2.89 Å and 6 La (4 at 3.37 and 2 at 3.45 Å)", "Si": "3 Al at 2.89 Å and 6 La at 3.10 Å"}, "lowest_mixture_of_other_formulas": [{"formula": "La3Al2Si2", "space_group": "Immm", "share_of_atoms": 0.583, "formation_energy_eV_per_atom": -0.718, "structure_is_by_analogy": true}, {"formula": "Fe2Al", "space_group": "P-3m1", "share_of_atoms": 0.167, "formation_energy_eV_per_atom": -0.227, "structure_is_from": "Alexandria"}, {"formula": "LaAlSi", "space_group": "I4_1md", "share_of_atoms": 0.167, "formation_energy_eV_per_atom": -0.745, "structure_is_from": "the Materials Project"}, {"formula": "LaAl2", "space_group": "Fd-3m", "share_of_atoms": 0.083, "formation_energy_eV_per_atom": -0.541, "structure_is_from": "the Materials Project"}], "energy_above_that_mixture_meV_per_atom": 88}, "notes_on_the_results": {"notes": ["The formation energy is relative to double hcp La, ferromagnetic bcc Fe, fcc Al and diamond Si.", "In its magnetic order, a distortion strains the crystal by up to 0.3% and shifts atoms by up to 0.01 Å, which is averaged out in the structure that is given."]}, "run_times": {"relaxation_and_ground_state": ["The learned potential PET-OMat, first guess at the structure, which DFT may not use (9 atoms): 10 s on 4 vCPUs (AMD EPYC).", "r²SCAN single point, 4 runs (9 atoms, spin-polarised): from 23 s (80 k-points) to 87 s (539 k-points) on 4 vCPUs, summing to 4.0 min.", "r²SCAN single point (18 atoms, 180 k-points, spin-polarised, light settings): 17 s on 16 vCPUs (AMD EPYC).", "r²SCAN relaxation, 2 runs (9 atoms, spin-polarised): 66 s (243 k-points, 7 steps) and 75 s (539 k-points, 4 steps) on 16 vCPUs (AMD EPYC).", "r²SCAN single point (9 atoms, 324 k-points, light settings): 14 s on 4 vCPUs (AMD EPYC).", "r²SCAN single point, 5 runs (18 atoms, spin-polarised): from 23 s (180 k-points, light settings) to 32 s (240 k-points) on 16 vCPUs (AMD EPYC), summing to 2.3 min.", "r²SCAN relaxation, 2 runs (18 atoms, 128 k-points, spin-polarised): 32 s (5 steps) and 57 s (6 steps) on 16 vCPUs (AMD EPYC).", "r²SCAN single point with band energies (18 atoms, 240 k-points, bands at 102 k-points, spin-polarised): 86 s on 16 vCPUs (AMD EPYC).", "Together these used 2.4 vCPU-hours."]}}